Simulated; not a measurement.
{"series": "Loss of NiPr2 from Y(NiPr2)Z2 as a radical, in the gas", "what_changes": "the ligand Z, which stays", "about": "These values are gathered from the members' own records, and the series may have further members that aren't given here. A pair of members is compared in the methods that have both. The methods disagree on it if two put it in opposite orders, each by more than any stated margin, and it's otherwise too close to tell if one is within that margin. Signs are counted likewise. A percentage is null where the mean size is within the margin. Agreement between methods doesn't show that they're right.", "quantities": [{"quantity": "the reaction's enthalpy at 298 K, in kJ/mol", "methods_and_checks": ["Single points, in Gaussian bases, on PBE0-D3(BJ) structures, with shared vibrational and spin–orbit terms. CCSD(T) is in a triple-zeta basis, with MP2's correction to quadruple zeta. A member may never have been made. The check that follows covers only the members that are marked as within it. On 30 measured transition metals' bond enthalpies (nearly all to F, Cl or methyl, and none of them to Zr or Hf), ωB97M-V is off by a mean of 18 kJ/mol (4.8%), and passes the marks that were set beforehand."], "members": [{"member": "YCp2(NiPr2) (Z = Cp)", "note": "The DFT code warned of YCp2 in CCSD(T) (large singles), so that method's value is less sure.", "ωB97M-V": 363.2, "PBE0-D3(BJ)": 339.7, "r²SCAN-D4": 331.0, "ωB97M(2)": 354.0, "CCSD(T)": 362.8}, {"member": "YCl2(NiPr2) (Z = Cl)", "ωB97M-V": 385.5, "PBE0-D3(BJ)": 368.2, "r²SCAN-D4": 360.7, "ωB97M(2)": 380.2, "CCSD(T)": 389.2}, {"member": "Y(NiPr2)3 (Z = NiPr2, diisopropylamido)", "ωB97M-V": 383.1, "PBE0-D3(BJ)": 359.2, "r²SCAN-D4": 346.3, "ωB97M(2)": 373.7}], "agreement": {"margin": 4.0, "all methods": {"on_each_member's_sign": {"agree": 3, "disagree": 0}, "on_each_pair's_order": {"agree": 2, "disagree": 0, "too_close_to_tell": 1}}, "PBE0-D3(BJ) against ωB97M-V": {"on_each_member's_sign": {"agree": 3, "disagree": 0}, "on_each_pair's_order": {"agree": 2, "disagree": 0, "too_close_to_tell": 1}, "mean_difference": -21.6, "mean_absolute_difference_as_percent_of_the_mean_size": 5.7, "mean_absolute_difference_in_changes_between_members_as_percent_of_their_mean_size": 29.6}, "r²SCAN-D4 against ωB97M-V": {"on_each_member's_sign": {"agree": 3, "disagree": 0}, "on_each_pair's_order": {"agree": 2, "disagree": 0, "too_close_to_tell": 1}, "mean_difference": -31.3, "mean_absolute_difference_as_percent_of_the_mean_size": 8.3, "mean_absolute_difference_in_changes_between_members_as_percent_of_their_mean_size": 53.8}, "ωB97M(2) against ωB97M-V": {"on_each_member's_sign": {"agree": 3, "disagree": 0}, "on_each_pair's_order": {"agree": 2, "disagree": 0, "too_close_to_tell": 1}, "mean_difference": -7.97, "mean_absolute_difference_as_percent_of_the_mean_size": 2.1, "mean_absolute_difference_in_changes_between_members_as_percent_of_their_mean_size": 18.4}, "CCSD(T) against ωB97M-V": {"on_each_member's_sign": {"agree": 2, "disagree": 0}, "on_each_pair's_order": {"agree": 1, "disagree": 0}, "mean_difference": 1.65, "mean_absolute_difference_as_percent_of_the_mean_size": 0.5, "mean_absolute_difference_in_changes_between_members_as_percent_of_their_mean_size": 18.4}}}, {"quantity": "the length of the bond that breaks, in Å", "methods_and_checks": ["Relaxed in PBE0-D3(BJ), in the DFT code. On 33 measured gas-phase bond lengths, PBE0-D3(BJ) is off by a mean of 0.009 Å (0.5%), and passes the marks that were set beforehand."], "members": [{"member": "YCp2(NiPr2) (Z = Cp)", "PBE0-D3(BJ)": 2.183}, {"member": "YCl2(NiPr2) (Z = Cl)", "PBE0-D3(BJ)": 2.109}, {"member": "Y(NiPr2)3 (Z = NiPr2, diisopropylamido)", "PBE0-D3(BJ)": 2.19}]}]}